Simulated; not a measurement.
{"formula": "PuAl3", "space_group": "P6_3/mmc", "property": "orbital make-up of the electronic states", "method": {"name": "r²SCAN, with Löwdin's projections of the states", "program": "our DFT code", "known_error": "In our tests on 61 crystals, our DFT code and VASP agreed within 0.05 eV on a centre and 1 point on a share nine times in ten, but another choice of orbitals often changes a share by 10 to 60% of itself, and typically moves a centre by 0.1 eV, or by 0.3 for an early metal's d and 0.7 for a metal's p."}, "notes": ["Our DFT code projects the states on free atoms' orbitals, made orthogonal by Löwdin's method, and our own script averages over energy, so counts and shares are approximate.", "A shell's centre is the mean energy of the middle 80% of its filled states, over all its element's atoms, and its marks are the means around their 10% and 90% points. Its count includes its share of the bonds, so a formally empty shell has one too.", "Energies are from the Fermi level, and states are counted down to −12 eV, or −17 for Pu 6d and Al 3p. A shell may have gaps between its marks, so its centre is a mean and needn't be a level. Weight in a distant band can pull a mark far out, and the centre too.", "In reality the 5f states of Pu are much changed by spin–orbit coupling and by correlation, which are left out, so their figures are only a rough guide.", "Densities of states are of both spins, and are converged to about 5%, except beside narrow peaks and in dips. Those at the Fermi level are averaged over about 0.1 eV, so beside a steep edge they take in its tail.", "The rest of the states lies in shells that aren't named, such as most elements' outer s, or in no orbital, as between the atoms. Most metals' empty p shells aren't projected on, so their neighbours' counts and shares take in part of that weight.", "The d shell of Pu is wide enough to take in part of the neighbours' states, so its weight in the filled states and at the Fermi level can be too high.", "The remaining notes are on the crystal's structure and ground state.", "A partly filled 5f shell has several states in r²SCAN, and a calculation can end in one that is up to 0.1 eV per atom above the lowest, with another gap and another ranking of the magnetic orders. In our tests, r²SCAN's volumes for metals with moments on plutonium ran from 6% too small to 10% too large.", "The ground state's moments on plutonium are the spins alone, without the orbital moments that spin–orbit coupling brings. The real moments on plutonium, and their order, may be quite different, and in many such metals they vanish.", "DFT can miss strong correlation in the 5f bands of plutonium, so the real states at the Fermi level may be quite different.", "r²SCAN can give a metal moments that are too large, or that the real one lacks, and can choose the wrong order."], "caution": "The crystal's structure or ground state is in some doubt; see the notes after the results.", "structure": {"cell": {"a": 6.074, "c": 14.456}, "sites": [["Pu", "2b", 0, 0, 0.25], ["Pu", "4f", "1/3", "2/3", 0.0881], ["Al", "6h", 0.5137, 0.0274, 0.25], ["Al", "12k", 0.1685, 0.337, 0.5829]], "relaxed_in": "r²SCAN", "starting_structure": "a calculated one from the Materials Project"}, "values": {"filled_shells": {"Pu 6d": {"electrons_per_atom": 3.3, "centre_eV": -2.59, "lower_mark_eV": -5.9, "upper_mark_eV": -0.6}, "Pu 5f": {"electrons_per_atom": 5.3, "centre_eV": -0.95, "lower_mark_eV": -1.7, "upper_mark_eV": -0.2}, "Al 3p": {"electrons_per_atom": 1.8, "centre_eV": -2.77, "lower_mark_eV": -6.7, "upper_mark_eV": -0.7}}, "states_at_the_fermi_level_per_eV_per_atom": 0.8, "mean_states_per_eV_per_atom_in_ranges_from_the_fermi_level": {"−1.5 to 0 eV": 1.28, "−0.3 to 0 eV": 0.82, "0 to 0.3 eV": 0.78, "0 to 1.5 eV": 0.57}, "shares_at_the_fermi_level_percent": {"Pu 5f": 68, "Al 3p": 16, "Pu 6d": 12, "the rest": 3}, "states_at_the_fermi_level_per_eV_per_atom_of_its_element": {"Pu 6d": 0.38, "Pu 5f": 2.18, "Al 3p": 0.17}}, "ground_state": {"method": "r²SCAN", "program": "our DFT code", "energy_above_hull_meV_per_atom": 7, "magnetic_order": "antiferromagnetic"}, "notes_on_the_results": {"notes": ["Within 1.5 eV of the Fermi level the density of states, per eV and atom and averaged over about 0.1 eV, is highest (1.97) at −1.35 eV. It stays above half of that from −1.68 to −0.88 eV, which reaches beyond those 1.5 eV. Within 1.5 eV of the Fermi level it is lowest (0.32) at +0.95 eV.", "The remaining notes are on the crystal's structure and ground state.", "The crystal lies 7 meV per atom above another structure of this formula, one from the Materials Project in space group R-3m.", "In its magnetic order, a distortion strains the crystal by up to 0.6% and shifts atoms by up to 0.07 Å, which is averaged out in the structure that is given."]}, "run_times": {"this_property": ["Our DFT code, r²SCAN single point with density of states (48 atoms, 72 k-points, 385-point k-mesh for the density of states, spin-polarised): 13 min on 16 vCPUs (AMD EPYC)."]}}